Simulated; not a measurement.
{"formula": "Cs3K2IrO6", "space_group": "C2/m", "property": "magnetocrystalline anisotropy and orbital moments", "method": {"name": "r²SCAN with spin–orbit coupling, by second variation with a local stand-in for r²SCAN's exchange–correlation kernel in the spins' response", "program": "dft", "known_error": "On 20 ferromagnetic metals in our tests, given their measured structures and orders, it had the measured easy direction for 15 and the anisotropy constant within a factor of two for 10, but another order can reverse its sign."}, "notes": ["These values belong to the calculated collinear order, which may well not be the real one, and another order would have others.", "The finest k-mesh has 1,440 points, with 133 empty bands and a smearing of 0.1 eV.", "An element's sites are numbered as they come in the structure.", "The remaining notes are on the crystal's structure and ground state.", "Without a U, r²SCAN can turn an insulating oxide or halide with moments into a metal.", "The magnetic orders were compared without spin–orbit coupling, which is strong on Ir, and can change which is lowest.", "r²SCAN can give a metal moments that are too large, or that the real one lacks, and can choose the wrong order."], "caution": "The crystal's structure or ground state is in some doubt; see the notes after the results.", "values": {"anisotropy_constant_MJ_per_m3": null}, "structure": {"cell": {"a": 6.543, "b": 11.291, "c": 6.698, "beta": 109.01}, "sites": [["Cs", "2a", 0, 0, 0], ["Cs", "4g", 0, 0.3295, 0], ["K", "4h", 0, 0.1662, 0.5], ["Ir", "2d", 0, 0.5, 0.5], ["O", "4i", 0.3188, 0, 0.6804], ["O", "8j", 0.1803, 0.3798, 0.6715]], "relaxed_in": "r²SCAN", "starting_structure": "a calculated one from the Alexandria database"}, "ground_state": {"method": "r²SCAN", "program": "dft", "energy_above_hull_meV_per_atom": 18, "magnetic_order": "ferromagnetic", "kind_of_order_is_decided_in_this_method": false}, "notes_on_the_results": {"notes": ["None of the figures below is given as a value, since it is an oxide or a halide that comes out as a metal, which is often false and then spoils the anisotropy.", "Spin–orbit coupling is added to the collinear state by second variation. In r²SCAN the spin moments within atomic spheres are Ir 0.77, O1 0.17, O2 0.10 μB. The net spin moment gives μ₀M = 0.10 T.", "The easiest direction comes out as [0.82 0 1]. Spins along b cost 6.45 meV per magnetic atom more, and along [1 0 −0.62], the hardest, 19.17. The barrier between the first two is K = 4.42 MJ/m³, to within about 1.68 from the k-points and their smearing.", "Orbital moments within atomic spheres, in second variation, with the spins along [0.82 0 1] and then along b, and positive where parallel to the atom's spin: Ir −0.275 and −0.266; O1 0.012 and 0.017; O2 −0.028 and −0.026 μB.", "The remaining notes are on the crystal's structure and ground state.", "The magnetic order is undecided, since the lowest states are too close to rank with confidence.", "Spin–orbit coupling takes the ground state's density of states at the Fermi level from 0.50 to 0.38 per eV per atom."]}, "run_times": {"this_property": ["r²SCAN single point with force-theorem magnetic anisotropy, 2 runs (12 atoms, 180 k-points, spin-polarised): 26 s and 92 s (1,440-point k-mesh for the non-self-consistent bands) on 16 vCPUs (AMD EPYC).", "pymatgen, Ewald sums of magnetic dipoles: 1 s on 4 vCPUs (AMD EPYC).", "Together these used 32 vCPU-minutes."]}}